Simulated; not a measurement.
{"formula": "Y2Zn", "space_group": "I4/mmm", "property": "relaxed structure and formation energy", "method": {"name": "r²SCAN", "program": "dft", "known_error": "On alloys and other crystals with few anions or none in our tests, it missed measured formation enthalpies by 0.05 eV per atom and volumes by 1.5% on average. Its competing phases and elements may have used any of our builds. Put on one zero, their energies agreed within 0.13 meV per atom in nine of ten, but about one magnetic run in fifty ended in another state."}, "notes": ["A learned potential took the relaxation's first steps, and DFT finished it. No distortion of lower symmetry was looked for, except any that an order of spins or orbitals brings, so the crystal may be unstable against one.", "The hull is built from a list of measured and predicted phases of these elements, in the same method. Most of those were relaxed by a learned potential and then loosely by DFT, which in a few left the potential's cell as it was.", "In our tests the cohesive energies of 22 transition metals missed by 0.4 eV per atom on average, and a compound carries its elements' errors in proportion.", "The states at the Fermi level are averaged over about 0.1 eV.", "The formation energy is relative to hcp Y (ferromagnetic in r²SCAN, unlike the real metal; the moments lower that metal by about 40 meV per Y atom) and hcp Zn.", "r²SCAN can give a metal moments that are too large, or that the real one lacks, and can choose the wrong order."], "structure": {"cell": {"a": 3.576, "c": 12.357}, "sites": [["Y", "4e", 0, 0, 0.3572], ["Zn", "2a", 0, 0, 0]], "relaxed_in": "r²SCAN", "before_relaxation": {"source": "a calculated one, made by putting other elements into a structure from the Materials Project or the Crystallography Open Database and relaxing it with the learned potential PET-OMat", "space_group": "I4/mmm", "cell": {"a": 3.576, "c": 12.374}, "sites": [["Y", "4e", 0, 0, 0.3577], ["Zn", "2a", 0, 0, 0]]}}, "values": {"formation_energy_eV_per_atom": -0.245, "energy_above_hull_meV_per_atom": 28, "cohesive_energy_eV_per_atom": 3.48, "band_gap_eV": 0.0, "states_at_fermi_level_per_eV_per_atom": 0.81, "unenhanced_sommerfeld_coefficient_mJ_per_K2_per_mol_of_atoms": 1.9, "density_g_per_cm3": 5.11, "volume_Å3_per_atom": 26.34, "magnetic_order": "antiferromagnetic", "kind_of_order_is_decided_in_this_method": true, "net_moment_μB_per_formula_unit": 0.0, "dimensions_of_bonding": 3, "is_polar": false, "nearest_neighbours_Å": {"Y–Zn": 3.08}, "neighbours": {"Y": "4 Zn at 3.08 Å and 9 Y (1 at 3.53, 4 at 3.58 and 4 at 3.66 Å)", "Zn": "8 Y at 3.08 Å [cube]"}, "shortest_distances_of_other_pairs_Å": {"Zn–Zn": 3.58}, "lowest_mixture_of_other_formulas": [{"formula": "YZn", "space_group": "Pm-3m", "share_of_atoms": 0.667, "formation_energy_eV_per_atom": -0.385, "structure_is_from": "the Materials Project"}, {"formula": "Y", "share_of_atoms": 0.333}], "energy_above_that_mixture_meV_per_atom": 11}, "notes_on_the_results": {"notes": ["The crystal lies 28 meV per atom above another structure of this formula, one from OQMD in space group Pnma. That structure has a formation energy of −0.273 eV per atom and 25.9 Å³ per atom, and is listed with 12 atoms in its primitive cell. On its own mesh of k-points, that structure's gap is zero in r²SCAN."]}, "run_times": {"relaxation_and_ground_state": ["The learned potential PET-MAD, first guess at the structure, which DFT may not use (3 atoms): 13 s on 4 vCPUs (AMD EPYC).", "r²SCAN single point, 14 runs: from 5 s (3 atoms, 400 k-points, light settings) to 20 s (6 atoms, 288 k-points, spin-polarised, light settings) on 4 vCPUs (AMD EPYC), summing to 2.4 min.", "r²SCAN single point, 2 runs (spin-polarised): 10 s (12 atoms, 128 k-points, light settings) and 53 s (6 atoms, 1,600 k-points) on 16 vCPUs (AMD EPYC).", "r²SCAN relaxation (3 atoms, 512 k-points, spin-polarised, 4 steps): 18 s on 4 vCPUs (AMD EPYC).", "r²SCAN relaxation, 3 runs (spin-polarised): from 16 s (6 atoms, 270 k-points, 4 steps) to 19 s (3 atoms, 2,700 k-points, 5 steps) on 16 vCPUs, summing to 53 s.", "r²SCAN single point with band energies (6 atoms, 1,600 k-points, bands at 383 k-points, spin-polarised): 47 s on 16 vCPUs (Intel Xeon).", "Together these used 55 vCPU-minutes."]}}